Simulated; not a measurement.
{"formula": "Ti2MnNiIr2Ga2", "space_group": "P-4m2", "property": "relaxed structure and formation energy", "method": {"name": "r²SCAN", "program": "dft", "known_error": "On magnetic metals in our tests, it missed measured formation enthalpies by 0.08 eV per atom and volumes by 2% on average. Its competing phases and elements may have used one too. Put on one zero, their energies agreed within 0.13 meV per atom in nine of ten, but about one magnetic run in fifty ended in another state."}, "notes": ["A learned potential took the relaxation's first steps, and DFT finished it. No distortion of lower symmetry was looked for, except any that an order of spins or orbitals brings, so the crystal may be unstable against one.", "The values with spin–orbit coupling rest on a further run, with no atom moved and the spins started along c. All the others leave it out.", "The hull is built from a list of measured and predicted phases of these elements, in the same method. Most of those were relaxed by a learned potential and then loosely by DFT, which in a few left the potential's cell as it was.", "In our tests the cohesive energies of 22 transition metals missed by 0.4 eV per atom on average, and a compound carries its elements' errors in proportion.", "The states at the Fermi level are averaged over about 0.1 eV.", "A label such as Ir1 counts that element's sites, in the structure's order.", "Our list of phases has no other structure of this formula, so none was compared.", "r²SCAN can give a metal moments that are too large, or that the real one lacks, and can choose the wrong order."], "caution": "Some of these results are doubtful; see the notes after them.", "structure": {"cell": {"a": 4.011, "c": 6.924}, "sites": [["Ti", "2g", 0, 0.5, 0.2606], ["Mn", "1a", 0, 0, 0], ["Ni", "1c", 0.5, 0.5, 0.5], ["Ir", "1b", 0.5, 0.5, 0], ["Ir", "1d", 0, 0, 0.5], ["Ga", "2g", 0, 0.5, 0.7435]], "relaxed_in": "r²SCAN", "before_relaxation": {"source": "a calculated one from the Open Quantum Materials Database", "space_group": "P-4m2", "cell": {"a": 4.238, "c": 6.085}, "sites": [["Ti", "2g", 0, 0.5, 0.2417], ["Mn", "1a", 0, 0, 0], ["Ni", "1c", 0.5, 0.5, 0.5], ["Ir", "1b", 0.5, 0.5, 0], ["Ir", "1d", 0, 0, 0.5], ["Ga", "2g", 0, 0.5, 0.7499]]}}, "values": {"formation_energy_eV_per_atom": -0.678, "energy_above_hull_meV_per_atom": 44, "cohesive_energy_eV_per_atom": 5.32, "band_gap_eV": 0.0, "states_at_fermi_level_per_eV_per_atom": 0.36, "unenhanced_sommerfeld_coefficient_mJ_per_K2_per_mol_of_atoms": 0.86, "density_g_per_cm3": 10.93, "volume_Å3_per_atom": 13.92, "magnetic_order": "ferrimagnetic", "kind_of_order_is_decided_in_this_method": true, "net_moment_μB_per_formula_unit": 2.56, "formation_energy_with_spin_orbit_eV_per_atom": -0.672, "band_gap_with_spin_orbit_eV": 0.0, "states_at_fermi_level_with_spin_orbit_per_eV_per_atom": 0.36, "dimensions_of_bonding": 3, "is_polar": false, "nearest_neighbours_Å": {"Ti–Ir": 2.6, "Ti–Ni": 2.6, "Ir–Ga": 2.62, "Ni–Ga": 2.62, "Mn–Ga": 2.68}, "neighbours": {"Ti": "2 Ni at 2.60 Å, 4 Ir (2 at 2.60 and 2 at 2.70 Å), 2 Mn at 2.70 Å and 4 Ga at 2.84 Å [cuboctahedron]", "Mn": "4 Ga at 2.68 Å, 4 Ti at 2.70 Å and 4 Ir at 2.84 Å [cuboctahedron]", "Ni": "4 Ti at 2.60 Å, 4 Ga at 2.62 Å and 4 Ir at 2.84 Å [cuboctahedron]", "Ir1": "4 Ga at 2.68 Å, 4 Ti at 2.70 Å and 4 Mn at 2.84 Å [cuboctahedron]", "Ir2": "4 Ti at 2.60 Å, 4 Ga at 2.62 Å and 4 Ni at 2.84 Å [cuboctahedron]", "Ga": "2 Ni at 2.62 Å, 4 Ir (2 at 2.62 and 2 at 2.68 Å), 2 Mn at 2.68 Å and 4 Ti at 2.84 Å [cuboctahedron]"}, "lowest_mixture_of_other_formulas": [{"formula": "TiIrGa", "space_group": "P-62m", "share_of_atoms": 0.75, "formation_energy_eV_per_atom": -0.865, "structure_is_from": "Alexandria"}, {"formula": "MnNi", "space_group": "Pm-3m", "share_of_atoms": 0.25, "formation_energy_eV_per_atom": -0.292, "structure_is_from": "the Materials Project"}], "energy_above_that_mixture_meV_per_atom": 44}, "notes_on_the_results": {"notes": ["The crystal's relaxation moved far from the starting structure.", "The formation energy is relative to ω-Ti (lower in r²SCAN than its usual form), antiferromagnetic δ-Mn (lower in r²SCAN than its usual form), ferromagnetic fcc Ni, fcc Ir and α-Ga."]}, "run_times": {"relaxation_and_ground_state": ["The learned potential PET-OMat, first guess at the structure, which DFT may not use (8 atoms): 10 s on 4 vCPUs (AMD EPYC).", "r²SCAN single point, 5 runs (8 atoms, spin-polarised): from 35 s (96 k-points) to 2.1 min (400 k-points, light settings) on 4 vCPUs (AMD EPYC), summing to 7.1 min.", "r²SCAN single point, 3 runs (16 atoms, spin-polarised, light settings): from 3.0 min (196 k-points) to 5.6 min (256 k-points) on 16 vCPUs (AMD EPYC), summing to 12 min.", "r²SCAN relaxation, 4 runs (spin-polarised): from 7 s (8 atoms, 384 k-points, 2 steps) to 62 s (16 atoms, 243 k-points, 6 steps) on 16 vCPUs (AMD EPYC), summing to 2.5 min.", "r²SCAN single point, 8 runs (spin-polarised): from 21 s (8 atoms, 384 k-points, light settings) to 91 s (16 atoms, 192 k-points, light settings) on 4 vCPUs (AMD EPYC), summing to 6.3 min.", "r²SCAN single point, 5 runs (spin-polarised): from 42 s (16 atoms, 192 k-points, light settings) to 69 s (16 atoms, 400 k-points) on 16 vCPUs (AMD EPYC), summing to 4.9 min.", "r²SCAN single point, with its SCF unconverged, 2 runs (16 atoms, spin-polarised, light settings): 7.5 min (200 k-points) and 9.9 min (196 k-points) on 4 vCPUs (AMD EPYC).", "r²SCAN single point with band energies (8 atoms, 720 k-points, bands at 193 k-points, spin-polarised): 26 s on 16 vCPUs (AMD EPYC).", "r²SCAN single point with density of states (8 atoms, 245 k-points, 1,960-point k-mesh for the density of states, spin-polarised): 14 s on 16 vCPUs (AMD EPYC).", "r²SCAN+SOC single point with density of states (8 atoms, 245 k-points, 1,960-point k-mesh for the density of states): 2.6 min on 16 vCPUs (AMD EPYC).", "Together these used 8.2 vCPU-hours."]}}